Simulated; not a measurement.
{"formula": "CsMoF7", "space_group": "Pa-3", "property": "refractive index and optical absorption", "method": {"name": "r²SCAN by independent particles, moved to HSE06's gap, without excitons, local fields, phonons or spin–orbit coupling", "program": "dft", "known_error": "In our tests on 54 crystals with direct gaps over 1.2 eV, it missed the refractive index measured below the gap by 3% on average, while Abbe numbers were about a quarter too high, and absorption near the edge was often only half the measured."}, "notes": ["The onsets share the error of HSE06's gap. We have no test on such crystals, and in our tests on other compounds of early transition metals HSE06 was usually wider than the measured gap, mostly an edge of absorption, by 0.4 to 1.0 eV.", "The remaining notes are on the crystal's structure and ground state.", "The gap of a halide in r²SCAN is typically 25 to 35% too narrow, by our tests."], "structure": {"cell": {"a": 10.608}, "sites": [["Cs", "4a", 0, 0, 0], ["Cs", "4b", 0.5, 0.5, 0.5], ["Mo", "8c", 0.2227, 0.2227, 0.2227], ["F", "8c", 0.3246, 0.3246, 0.3246], ["F", "24d", 0.068, 0.1363, 0.2544], ["F", "24d", 0.1157, 0.1445, 0.7672]], "relaxed_in": "r²SCAN", "starting_structure": "a calculated one from the Materials Project"}, "values": {"refractive_index_at_long_wavelengths": 1.62, "electronic_permittivity": 2.63, "refractive_index_at_589_nm": 1.64, "abbe_number": 40, "onset_of_direct_absorption_at_1_per_μm_eV": 5.37, "onset_above_band_gap_eV": 0.01, "onset_of_direct_absorption_at_10_per_μm_eV": 6.0, "direct_absorption_at_589_nm_per_μm": 0, "efficiency_of_an_ideal_solar_cell_0.5_μm_thick_by_direct_absorption_percent": 0.0}, "ground_state": {"method": "r²SCAN", "program": "dft", "energy_above_hull_meV_per_atom": 0, "magnetic_order": "none"}, "notes_on_the_results": {"notes": ["Every transition is moved up by 1.42 eV, which makes the least direct gap 5.37 eV, as in HSE06. That is also its band gap, to within 0.02 eV.", "The transition across r²SCAN's least direct gap, at Γ, is weak: its Kane energy 2|p|²/m is 0.03 eV, as a mean over polarisations. Several states lie at each end, and the Kane energy is summed over those at one end. The first transition at that point whose mean Kane energy is 1 eV or more lies 0.86 eV higher.", "Up to 12 eV, the mean ε₂, smoothed by 0.1 eV, has 5 peaks, of which the lowest in energy and the most prominent are 2.3 at 6.4 eV, 4.4 at 7.0 eV, 3.4 at 9.7 eV and 6.0 at 10.7 eV."]}, "run_times": {"this_property": ["HSE06 single point with band energies (72 atoms, 4 k-points, bands at 2 k-points): 77 s on 32 vCPUs (Intel Xeon).", "r²SCAN single point with independent-particle optics (72 atoms, 3×3×3 k-mesh, 568 bands, k·p interpolation between the k-points): 46 s on 16 vCPUs (AMD EPYC).", "r²SCAN single point with independent-particle optics (72 atoms, 3×3×3 k-mesh, 1 k-point for the optics, 172 empty bands): 46 s on 16 vCPUs (Intel Xeon).", "Together these used 66 vCPU-minutes."]}}